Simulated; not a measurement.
{"formula": "HfCrIn5", "space_group": "P4/mmm", "property": "magnetic moments under pressure", "method": {"name": "r²SCAN, from cells of slightly less and more volume with the shape and atoms relaxed, at 0 K", "program": "dft", "known_error": "In our tests of r²SCAN on three strongly magnetic metals, the net moment's fall with pressure was within 12% of the measured one in two of them, but three times too small in YFe₂, and in 29 crystals whose d ln m/d ln V was 1 or more, another meta-GGA found no magnetic order in half, and typically differed by a factor of two in the rest."}, "notes": ["The values leave out spin–orbit coupling.", "The remaining notes are on the crystal's structure and ground state.", "r²SCAN puts the magnetic metals Cr, Fe and Co too low in energy beside many of their compounds, so one that has been made can seem unstable, most of all where that element is among its competing phases.", "r²SCAN can give a metal moments that are too large, or that the real one lacks, and can choose the wrong order."], "caution": "The crystal's structure or ground state is in some doubt; see the notes after the results.", "values": {"log_moment_slope_with_log_volume": 0.78, "hydrostatic_bulk_modulus_GPa": 70.9}, "structure": {"cell": {"a": 4.514, "c": 7.661}, "sites": [["Hf", "1a", 0, 0, 0], ["Cr", "1b", 0, 0, 0.5], ["In", "1c", 0.5, 0.5, 0], ["In", "4i", 0, 0.5, 0.2881]], "relaxed_in": "r²SCAN", "starting_structure": "a guess, made by putting other elements into a known structure and scaling its cell"}, "ground_state": {"method": "r²SCAN", "program": "dft", "energy_above_hull_meV_per_atom": 85, "magnetic_order": "antiferromagnetic", "kind_of_order_is_decided_in_this_method": false}, "notes_on_the_results": {"notes": ["With 2% less and more volume (steps of 0.02 in ln V), and the shape and atoms relaxed, in the same magnetic order, the pressure changes by +1.49 and −1.34 GPa, which is a bulk modulus of 70.9 GPa. Each 1% of volume changes a by 0.39% and c by 0.23%.", "The integral of the spin density's size, which is 0.63 μB per atom, changes by −1.59% when squeezed and by +1.51% when stretched, so d ln m/d ln V is 0.78.", "The remaining notes are on the crystal's structure and ground state.", "The magnetic order is undecided, since the lowest states are too close to rank with confidence.", "Against the structure on which the magnetic orders were first compared, the lowest one's relaxation strains the crystal by up to 3.7%."]}, "run_times": {"this_property": ["r²SCAN relaxation in a fixed cell, 7 runs (14 atoms, 288 k-points, spin-polarised): from 29 s (1 step) to 53 s (3 steps) on 16 vCPUs, summing to 4.7 min."]}}